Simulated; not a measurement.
{"formula": "NaV2Cl6", "space_group": "C2/m", "property": "plasma frequency and Fermi velocity", "method": {"name": "r²SCAN+U (U = 1 eV on V)", "program": "The DFT code and BoltzTraP2 26.3.1", "known_error": "In our tests on 28 metals, its plasma frequencies missed the measured ones by 13% in the median and were mostly too high, most of all in the magnets Fe and FeSn, at 1.7 and 2.6 times the measured."}, "notes": ["BoltzTraP2 interpolated the bands from 719 irreducible k-points. The sums over the Fermi surface are at 300 K, without spin–orbit coupling. The plasma frequency is Drude's, unscreened. All electrons are taken to have one mean free path λ, which isn't calculated. Correlations that make electrons heavier are left out.", "These figures depend on the U, and this method can leave a real Mott insulator metallic.", "These are the figures of the magnetic order that is given, and can change much with that order.", "The remaining notes are on the crystal's structure and ground state.", "r²SCAN+U can choose the wrong magnetic order, or give one to a crystal that really has none.", "With a U, an order of the d orbitals can distort a crystal far more than it really does."], "caution": "Some of these results are doubtful; see the notes after them.", "structure": {"cell": {"a": 6.244, "b": 10.917, "c": 6.129, "beta": 90.12}, "sites": [["Na", "2a", 0, 0, 0], ["V", "4h", 0, 0.3344, 0.5], ["Cl", "4i", 0.363, 0, 0.2742], ["Cl", "8j", 0.1792, 0.1791, 0.7243]], "relaxed_in": "r²SCAN+U (U = 1 eV on V)", "starting_structure": "a calculated one from the Alexandria database"}, "values": {"plasma_frequency_eV": 0.37, "rms_fermi_velocity_1e5_m_per_s": 0.76, "resistivity_times_mean_free_path_1e-16_ohm_m2": 290, "lowest_plasma_frequency_eV": 0.13, "highest_plasma_frequency_eV": 0.54, "resistivity_times_mean_free_path_along_best_axis_1e-16_ohm_m2": 144, "resistivity_times_mean_free_path_along_worst_axis_1e-16_ohm_m2": null, "spin_polarisation_of_current_percent": 100}, "ground_state": {"method": "r²SCAN+U", "program": "dft", "energy_above_hull_meV_per_atom": 0, "magnetic_order": "ferromagnetic", "kind_of_order_is_decided_in_this_method": false}, "notes_on_the_results": {"notes": ["The plasma frequency is 0.54 eV along b, 0.33 at 5° from a and 0.13 at 5° from the normal to the ab plane, with a root mean square of 0.37.", "The resistivity times λ is 144 × 10⁻¹⁶ Ω m² along b, 365 at 4° from a and 1600 at 4° from the normal to the ab plane, with a harmonic mean of 290. A product of over 999 isn't given as a value, since it is only rough, and the k-mesh's noise can make it far too low.", "The mean plasma frequency is 0.37 eV for the majority spin and 0.00 eV for the minority spin, which add in squares. In these sums the two spins have 0.21 and 0.00 states per eV and atom. With one relaxation time, the current's spin polarisation is 100%, in favour of the majority spin.", "A plasma frequency under 0.2 eV may be mostly the k-mesh's noise.", "The remaining notes are on the crystal's structure and ground state.", "The crystal's structure is within 0.1 Å of space group P-31m.", "The crystal's relaxation began in space group P-31m with 9 atoms in the primitive cell, and didn't keep that symmetry.", "The magnetic order is undecided, since the lowest states are too close to rank with confidence.", "The crystal comes out as a metal with its U, which suits insulators: a U favours moments, and an order of charges or orbitals that would open a gap can be missed."]}, "run_times": {"this_property": ["r²SCAN+U single point with band energies, 5 runs (9 atoms, 8×8×8 k-mesh, spin-polarised): from 12 s (bands at 109 k-points) to 45 s (bands at 286 k-points) on 16 vCPUs, summing to 1.9 min.", "BoltzTraP2, band interpolation and Boltzmann transport, 3 runs (9 atoms, 3 bands): from 2 s (109 irreducible k-points) to 3 s (719 irreducible k-points) on 4 vCPUs (AMD EPYC), summing to 7 s.", "Together these used 31 vCPU-minutes."]}}